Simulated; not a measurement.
{"formula": "PtSnS4", "space_group": "P2/m", "property": "effective masses", "method": {"name": "r²SCAN+rVV10 without spin–orbit coupling or phonons, as the bare bands' conductivity masses, averaged over each edge's carriers at 300 K", "program": "The DFT code and BoltzTraP2 26.3.1", "known_error": "In our tests against HSE06 with spin–orbit coupling, r²SCAN's mean masses were 8% off for the electrons of 12 semiconductors and 13% off for the holes of nine, which were mostly too light."}, "notes": ["The layers lie in the ab plane.", "A carrier's mass is the harmonic mean over directions.", "The distance to the next band is the least at one k-point, among the states within 0.1 eV of the edge.", "Spin–orbit coupling on its heavy atoms can change the masses markedly.", "Coordinates of k are in the reciprocal axes of the conventional cell.", "The remaining notes are on the crystal's structure and ground state.", "The gap in r²SCAN+rVV10 is typically 20 to 30% too narrow, by our tests."], "caution": "The crystal's structure or ground state is in some doubt; see the notes after the results.", "values": {"electron_mass_mₑ": 0.6, "electron_masses_by_direction_mₑ": {"at 20° from the normal to the bc plane": 0.5, "along b": 0.62, "at 20° from c": 0.7}, "electron_mass_within_layers_mₑ": 0.57, "electron_density_of_states_mass_mₑ": 1.5, "effective_density_of_conduction_states_at_300_K_per_cm3": 4.5e+19, "conduction_bottom_at": "near k = (0.22, 0.27, −0.18)", "distance_to_the_next_conduction_band_eV": 0.65, "hole_mass_mₑ": 0.95, "hole_masses_by_direction_mₑ": {"at 4° from c": 0.41, "along b": 2.4, "at 4° from the normal to the bc plane": 3.1}, "hole_mass_within_layers_mₑ": 2.6, "hole_density_of_states_mass_mₑ": 2.3, "effective_density_of_valence_states_at_300_K_per_cm3": 8.9e+19, "valence_top_at": "near k = (0, 0.04, 0)", "distance_to_the_next_valence_band_eV": 0.06}, "structure": {"cell": {"a": 6.223, "b": 3.61, "c": 5.586, "beta": 90.84}, "sites": [["Pt", "1a", 0, 0, 0], ["Sn", "1e", 0.5, 0.5, 0], ["S", "2m", 0.3162, 0, 0.2512], ["S", "2n", 0.1447, 0.5, 0.7693]], "relaxed_in": "r²SCAN+rVV10", "starting_structure": "a calculated one from the Open Quantum Materials Database"}, "ground_state": {"method": "r²SCAN+rVV10", "program": "dft", "energy_above_hull_meV_per_atom": 7, "magnetic_order": "none"}, "notes_on_the_results": {"notes": ["The remaining notes are on the crystal's structure and ground state.", "The crystal's relaxation moved far from the starting structure."]}, "run_times": {"this_property": ["r²SCAN+rVV10 single point with band energies, 2 runs (6 atoms, 72 k-points): 6 s (bands at 2 k-points) and 9 s (bands at 117 k-points) on 4 vCPUs (AMD EPYC).", "r²SCAN+rVV10 single point with band energies, 4 runs (6 atoms, 72 k-points): from 5 s (bands at 297 k-points) to 7 s (bands at 320 k-points) on 16 vCPUs (AMD EPYC), summing to 26 s.", "BoltzTraP2, band interpolation and Boltzmann transport (6 atoms, 4 bands, 635 irreducible k-points): 8 s on 4 vCPUs (AMD EPYC).", "Together these used 8.5 vCPU-minutes."]}}